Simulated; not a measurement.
{"formula": "Sc4Cu3Ag", "space_group": "P4/mmm", "property": "optical response and colour of a metal", "method": {"name": "r²SCAN", "program": "dft", "known_error": "In our tests on 21 metals, its reflectance near 633 nm missed the measured one by 4 percentage points in the median, but by 19 to 28 in copper, TiN and AuAl₂, and in an earlier test by 38 in VN."}, "notes": ["The spectrum is that of independent particles, without local fields or spin–orbit coupling. The free electrons' damping isn't calculated, but taken as 0.1 eV. The transitions between bands are smeared by 0.1 eV, and their lifetimes, which would smooth peaks and dips, are left out.", "A reflectance is a flat surface's at normal incidence, and the colour is that of its mirror reflection in daylight. They and ε are means over polarisations. The film is free-standing and has that mean ε, and the sunlight is AM1.5G. The sphere is far smaller than the wavelength, and a value for a range is a mean over photon energy. The dip is the lowest clear local minimum from 390 to 750 nm, and its place is only rough.", "r²SCAN puts the filled d bands of Cu too high, so any transitions from them begin too low, in a true metal by some tenths of an eV.", "The lowest plasmon is taken as the first energy at which ε₁ rises through zero with an ε₂ under 2, or under 5 if that zero is sharp. The strongest peak of energy loss can lie far higher. Over 8 eV ε₁ often grazes zero, so the plasmon can be many eV wide, and another zero could have counted. Its energy hasn't been tested against measurement."], "values": {"unscreened_plasma_energy_of_free_electrons_eV": 5.06, "least_unscreened_plasma_energy_over_polarisations_eV": 4.92, "polarisation_of_plasmon_and_onset": "none, as they are those of the mean ε", "lowest_plasmon_eV": 12.45, "interband_onset_eV": null, "reflectance_percent": {"450 nm": 31, "550 nm": 37, "633 nm": 49, "650 nm": 51}, "permittivity_at_633_nm": {"ε1": -3.2, "ε2": 7.1}, "dip_in_reflectance": {"wavelength_nm": 480, "reflectance_percent": 29}, "interband_ε2": {"0.5 eV": 83, "0.75 eV": 30, "1 eV": 12, "1.25 eV": 7.7, "1.5 eV": 6.7, "2 eV": 6.7, "3 eV": 8.2, "5 eV": 7.7}, "plasmonic_quality_−ε1/ε2_at_633_nm": 0.45, "colour_CIELAB": {"L*": 68, "a*": 9, "b*": 10, "C*": 13}, "sunlight_absorbed_by_an_opaque_piece_percent": 40, "daylight_through_a_10_nm_film_percent": 53, "width_of_hyperbolic_range_eV": 0.0, "absorption_of_a_small_sphere_in_water_um2_per_um3": {"400 to 700 nm": 27, "700 to 1350 nm": 9.0}, "mean_interband_ε2_from_800_to_2500_nm": 21}, "structure": {"cell": {"a": 3.266, "c": 13.267}, "sites": [["Sc", "2g", 0, 0, 0.1211], ["Sc", "2g", 0, 0, 0.3615], ["Cu", "1c", 0.5, 0.5, 0], ["Cu", "2h", 0.5, 0.5, 0.2421], ["Ag", "1d", 0.5, 0.5, 0.5]], "relaxed_in": "r²SCAN", "starting_structure": "a guess, made by putting other elements into another crystal's structure, and relaxing or resizing it with learned potentials"}, "ground_state": {"method": "r²SCAN", "program": "dft", "energy_above_hull_meV_per_atom": 2, "magnetic_order": "none"}, "notes_on_the_results": {"notes": ["The free electrons' plasma energy is 5.06 eV (5.1 across c and 4.9 along c). The mean ε₁ first rises through zero at 2.34 eV, but with an ε₂ of 6.0 that is too damped to count as a plasmon. The lowest zero that is sharp, or has little loss, is the plasmon at 12.45 eV.", "Up to 8 eV, the mean ε₂ of the transitions between bands has local peaks of 9.6 at 3.8 eV and 9.6 at 5.4 eV. It is already over 1 at 0.3 eV, the lowest energy that is looked at, so no onset is given. A clear window, in which it stays under 1 just above the plasmon, is looked for only where the plasmon lies under 5 eV.", "Between 0.5 and 5 eV, a small sphere of it in water absorbs with its most prominent peak at 2.19 eV, where its cross-section for each volume is 33 μm² per μm³ and ε is −1.2 + 6.3i. By 5 eV that cross-section has risen further, to 43. The sphere's plasmon needs ε₁ near −3.5 and a small ε₂.", "From 4.02 eV to 4.18 eV, ε₁ is negative for one polarisation and positive for another. But to count as hyperbolic it has to be larger in size than ε₂ in both, and no such range is 0.05 eV wide. Within that stretch it comes nearest at 4.08 eV, where ε is −0.23 + 8.2i across c and 0.67 + 7.9i along c."]}, "run_times": {"this_property": ["r²SCAN single point with independent-particle optics (8 atoms, 400 k-points, 127 bands, k·p interpolation between the k-points): 1.9 min on 4 vCPUs (AMD EPYC)."]}}